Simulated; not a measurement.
{"formula": "SrCaAg4", "space_group": "Imm2", "property": "orbital make-up of the electronic states", "method": {"name": "r²SCAN, with Löwdin's projections of the states", "program": "our DFT code", "known_error": "In our tests on 61 crystals, our DFT code and VASP agreed within 0.05 eV on a centre and 1 point on a share nine times in ten, but another choice of orbitals often changes a share by 10 to 60% of itself, and typically moves a centre by 0.1 eV, or by 0.3 for an early metal's d and 0.7 for a metal's p."}, "notes": ["Our DFT code projects the states on free atoms' orbitals, made orthogonal by Löwdin's method, and our own script averages over energy, so counts and shares are approximate.", "A shell's centre is the mean energy of the middle 80% of its filled states, over all its element's atoms, and its marks are the means around their 10% and 90% points. Its count includes its share of the bonds, so a formally empty shell has one too.", "Energies are from the Fermi level, and states are counted down to −12 eV. A shell may have gaps between its marks, so its centre is a mean and needn't be a level. Weight in a distant band can pull a mark far out, and the centre too.", "Densities of states are of both spins, and are converged to about 5%, except beside narrow peaks and in dips. Those at the Fermi level are averaged over about 0.1 eV, so beside a steep edge they take in its tail.", "The empty d shells of Sr and Ca are projected on for the shares, and not for the counts.", "The d shells of Sr and Ca are wide enough to take in part of the neighbours' states, so their weight at the Fermi level can be too high."], "caution": "Some of these results are doubtful; see the notes after them.", "values": {"filled_shells": {"Ag 4d": {"electrons_per_atom": 9.9, "centre_eV": -4.96, "lower_mark_eV": -5.8, "upper_mark_eV": -4.0}}, "states_at_the_fermi_level_per_eV_per_atom": 0.36, "mean_states_per_eV_per_atom_in_ranges_from_the_fermi_level": {"−1.5 to 0 eV": 0.3, "−0.3 to 0 eV": 0.32, "0 to 0.3 eV": 0.4, "0 to 1.5 eV": 0.58}, "shares_at_the_fermi_level_percent": {"Sr 4d": 23, "Ca 3d": 15, "Ag 4d": 5, "the rest": 57}, "states_at_the_fermi_level_per_eV_per_atom_of_its_element": {"Sr 4d": 0.49, "Ca 3d": 0.34, "Ag 4d": 0.026}}, "structure": {"cell": {"a": 4.769, "b": 7.524, "c": 8.131}, "sites": [["Sr", "2a", 0, 0, 0], ["Ca", "2b", 0, 0.5, 0.0897], ["Ag", "4d", 0, 0.1927, 0.3853], ["Ag", "4d", 0, 0.3025, 0.7118]], "relaxed_in": "r²SCAN", "starting_structure": "a calculated one from the Alexandria database"}, "ground_state": {"method": "r²SCAN", "program": "our DFT code", "energy_above_hull_meV_per_atom": 7, "magnetic_order": "none"}, "notes_on_the_results": {"notes": ["Within 1.5 eV of the Fermi level the density of states, per eV and atom and averaged over about 0.1 eV, is highest (0.73) at +1.10 eV. Within 1.5 eV of the Fermi level it is lowest (0.22) at the lower end of that range.", "The rest of the states lies in shells that aren't named, such as most elements' outer s, or in no orbital, as between the atoms. At the Fermi level it is so large that the named shells are a poor description. Most metals' empty p shells aren't projected on, so their neighbours' counts and shares take in part of that weight."]}, "run_times": {"this_property": ["Our DFT code, r²SCAN single point with density of states, 2 runs (6 atoms, 9×9×9 k-mesh, 16×16×16 k-mesh for the density of states): 51 to 54 s each on 16 vCPUs (AMD EPYC).", "Of these, the runs added for the analysis of the shells (methods run: r²SCAN) used 14 vCPU-minutes.", "Of these, the runs added for the analysis of the Fermi level (methods run: r²SCAN) used 14 vCPU-minutes.", "A calculation may also rest on runs that weren't added for it."]}}